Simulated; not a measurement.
{"formula": "MnIn2PuO8", "space_group": "Cmmm", "property": "magnetic ground state among collinear orders", "method": {"name": "r²SCAN", "program": "dft", "known_error": "On compounds of Ce, Yb and the actinides in our tests, it told rightly whether a magnet has a net moment or is an antiferromagnet in 29 of 41, and gave moments to 30 of 43 that have no magnetic order."}, "notes": ["The moments are spins alone, and a site's is that within a sphere whose radius is about 0.4 of its atom's shortest bond.", "A label such as O2 counts that element's sites, in the structure's order.", "The values with spin–orbit coupling rest on a further run, with no atom moved and the spins started along c. All the others leave it out. A small change in an actinide's spin doesn't show that the coupling matters little.", "A partly filled 5f shell has several states in r²SCAN, and a calculation can end in one that is up to 0.1 eV per atom above the lowest, with another gap and another ranking of the magnetic orders.", "The moments on plutonium are the spins alone, without the orbital moment, which opposes the spin and is usually as large or larger. The real moments on plutonium, and their order, may be quite different, or they may vanish.", "r²SCAN puts the filled 5f levels of plutonium too high and the empty ones too low, so the real gap may be much wider than r²SCAN's, as it was by 1.5 to 2 eV in our tests of three dioxides."], "caution": "Some of these results are doubtful; see the notes after them.", "structure": {"cell": {"a": 6.694, "b": 6.903, "c": 6.376}, "sites": [["Mn", "2a", 0, 0, 0], ["In", "4l", 0, 0.5, 0.2348], ["Pu", "2d", 0, 0, 0.5], ["O", "4g", 0.2808, 0, 0], ["O", "4h", 0.3031, 0, 0.5], ["O", "8n", 0, 0.1784, 0.2342]], "relaxed_in": "r²SCAN", "starting_structure": "a calculated one from the Alexandria database"}, "values": {"magnetic_order": "ferromagnetic", "kind_of_order_is_decided_in_this_method": true, "net_moment_μB_per_formula_unit": 5.0, "magnetisation_T": 0.4, "site_moments_μB": {"Mn": 2.48, "Pu": 2.18, "O2": -0.07, "O3": -0.1}, "with_spin_orbit": {"sizes_of_spin_moments_μB": {"Mn": 2.49, "Pu": 2.02}, "net_spin_moment_μB_per_formula_unit": 4.9}, "without_it_on_the_same_k_points": {"sizes_of_spin_moments_μB": {"Mn": 2.48, "Pu": 2.18}, "net_spin_moment_μB_per_formula_unit": 5.0}, "list_of_orders": [{"order": "parallel spins", "energy_meV_per_magnetic_atom": 0}, {"order": "spins opposed in none of the Mn–Pu pairs at 3.19 Å, half of the Mn–Mn pairs at 4.81 Å and none at 6.90 Å", "energy_meV_per_magnetic_atom": 1.6}, {"order": "spins opposed in none of the Mn–Pu pairs at 3.19 Å, half of the Mn–Mn pairs at 4.81 Å and all at 6.90 Å", "energy_meV_per_magnetic_atom": 1.7}, {"order": "spins opposed in all of the Mn–Pu pairs at 3.19 Å, half of the Mn–Mn pairs at 4.81 Å and all at 6.90 Å", "energy_meV_per_magnetic_atom": 63}, {"order": "Mn opposed to Pu (spins opposed in all of the Mn–Pu pairs at 3.19 Å, none of the Mn–Mn pairs at 4.81 Å and none at 6.90 Å)", "energy_meV_per_magnetic_atom": 67}]}, "ground_state": {"method": "r²SCAN", "program": "dft", "energy_above_hull_meV_per_atom": 99}, "notes_on_the_results": {"notes": ["By their coarse meshes of k-points, the list's energies can be several meV off.", "This is the lowest state found from 17 collinear starts. The list's distances and energies, per Mn or Pu atom, are from rougher runs with fewer k-points, on the structure relaxed from parallel spins. With the full k-points, and relaxed only where that promised a gain, the best other state (spins opposed in none of the Mn–Pu pairs at 3.19 Å, half of Mn–Mn at 4.81 Å and all at 6.90 Å) lies 1.7 meV per Mn or Pu atom higher. The list leaves out further states, from +6.0 up."]}}